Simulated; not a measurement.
{"formula": "Pb0.486Ba0.514Te", "space_group": "Fm-3m", "property": "random alloy", "of": {"alloy": "Pb1-xBaxTe", "x": 0.514}, "method": {"name": "r²SCAN+rVV10 on a special quasirandom cell of 70 atoms, at 0 K and without the entropy of mixing; the gap is HSE06's without spin–orbit coupling, self-consistent on one k-point, plus what a dense mesh adds in the end members, and with degenerate band edges averaged", "program": "The DFT code, and icet 4.0 for the arrangement", "known_error": "In our tests on seven alloys with a gap and no moments, whose interaction parameters were between 0 and 0.25 eV, those lay 0.03 eV from measured or fitted values on average, usually above."}, "notes": ["The distances are means over each shared site's 6 nearest atoms.", "The formation energy is relative to fcc Pb, bcc Ba and trigonal Te."], "structure": {"cell": {"a": 6.772}, "sites": [[{"Pb": 0.486, "Ba": 0.514}, "4a", 0, 0, 0], ["Te", "4b", 0.5, 0.5, 0.5]], "relaxed_in": "r²SCAN+rVV10", "starting_structure": "one between the relaxed PbTe and BaTe, both begun in the structure of PbTe, which is a measured one from the Crystallography Open Database"}, "values": {"band_gap_eV": null, "end_members_gaps_in_this_structure_eV": {"PbTe": 1.15, "BaTe": 2.3}, "mixing_energy_meV_per_atom": 30.6, "interaction_parameter_eV_per_shared_site": 0.245, "formation_energy_eV_per_atom": -1.294, "density_g_per_cm3": 6.39, "volume_Å3_per_atom": 38.83, "volume_above_vegards_law_percent": 0.5, "mean_nearest_neighbour_distances_Å": {"Pb–Te": 3.32, "Ba–Te": 3.45}}, "ground_state": {"method": "r²SCAN+rVV10", "program": "dft", "energy_above_hull_meV_per_atom": 31}, "notes_on_the_results": {"notes": ["Its gap in HSE06 has no value. Taken as they stand, this cell's levels give 2.38 eV, but that is 0.6 eV above the line between the end members' gaps, and so small a cell probably lacks the clusters that would narrow it.", "The structure is the supercell's average, in PbTe's symmetry, and the atoms lie up to 0.29 Å from its sites. A learned potential took the relaxation's first steps, and DFT finished it."]}, "run_times": {"this_property": ["r²SCAN+rVV10 single point, 4 runs (2 atoms): from 5 s (5×5×5 k-mesh, spin-polarised) to 10 s (8×8×8 k-mesh) on 4 vCPUs, summing to 29 s.", "r²SCAN+rVV10 relaxation (2 atoms, 5×5×5 k-mesh, 5 steps): 11 s on 4 vCPUs (Intel Xeon).", "r²SCAN+rVV10 single point with band energies, 3 runs (2 atoms): from 4 s (35 k-points, bands at 4 k-points) to 7 s (5×5×5 k-mesh, bands at 47 k-points) on 4 vCPUs, summing to 17 s.", "r²SCAN+rVV10+SOC single point with band energies, 3 runs (2 atoms): from 5 s (5×5×5 k-mesh, with a search for the band edges over many further k-points) to 10 s (5×5×5 k-mesh, bands at 9 k-points) on 4 vCPUs, summing to 22 s.", "The learned potential PET-MAD, first guess at the structure, which DFT may not use (2 atoms): 11 s on 4 vCPUs (AMD EPYC).", "r²SCAN+rVV10 single point, 3 runs (2 atoms): from 5 s (5×5×5 k-mesh, spin-polarised) to 12 s (280 k-points) on 4 vCPUs (Intel Xeon), summing to 24 s.", "r²SCAN+rVV10 relaxation, 4 runs (2 atoms): from 6 s (4×4×4 k-mesh, 2 steps) to 9 s (432 k-points, 3 steps) on 4 vCPUs (Intel Xeon), summing to 30 s.", "r²SCAN+rVV10 relaxation (70 atoms, 2×2×2 k-mesh, 6 steps): 4.0 min on 16 vCPUs (Intel Xeon).", "r²SCAN+rVV10 single point with band energies, 4 runs (2 atoms): from 5 s (5×5×5 k-mesh, bands at 6 k-points) to 10 s (5×5×5 k-mesh, bands at 47 k-points) on 4 vCPUs (Intel Xeon), summing to 27 s.", "r²SCAN+rVV10 single point with band energies (70 atoms, 1 k-point, bands at 11 k-points): 89 s on 16 vCPUs (Intel Xeon).", "The learned potential PET-MAD, relaxations of the shaken end members, with the choice of their supercell (70 atoms): 27 s on 4 vCPUs (Intel Xeon).", "HSE06 single point with band energies, 2 runs (2 atoms, bands at 4 k-points): 8 s (6×6×6 k-mesh) and 8 s (35 k-points) on 16 vCPUs (AMD EPYC).", "HSE06 single point with band energies, 2 runs (2 atoms, bands at 4 k-points): 7 s (5×5×5 k-mesh) and 11 s (35 k-points) on 16 vCPUs (Intel Xeon).", "icet and the learned potential PET-MAD, search for a special quasirandom structure, and its relaxation to start DFT from (70 atoms): 33 s on 4 vCPUs (Intel Xeon).", "r²SCAN+rVV10+SOC single point with band energies (2 atoms, 35 k-points, bands at 4 k-points): 10 s on 4 vCPUs (Intel Xeon).", "r²SCAN+rVV10+SOC single point with band energies (70 atoms, 1 k-point, bands at 1 k-point): 2.3 min on 16 vCPUs (Intel Xeon).", "HSE06 single point with unfolded bands (70 atoms, 1 k-point, bands at 4 k-points): 43 min on 32 vCPUs (Intel Xeon).", "Together these used 25 vCPU-hours.", "Of these, the runs added for a random alloy's supercell (methods run: r²SCAN+rVV10, a learned potential, HSE06, r²SCAN+rVV10+SOC) used 25 vCPU-hours.", "A calculation may also rest on runs that weren't added for it.", "Its runs, timed or not, include those on its pure end members."]}}